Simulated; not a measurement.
{"formula": "BaCaMgBi2", "space_group": "Cmc2_1", "property": "Raman spectrum", "method": {"name": "harmonic modes at Γ, from force constants by displacements in r²SCAN+rVV10, and Born charges and Raman tensors by perturbation theory in r²SCAN, with Placzek's formula for a powder's areas at 532 nm and 300 K, off resonance", "program": "The DFT code, with our own scripts for the modes, their symmetries and their areas", "known_error": "In our tests on 40 insulators, half of 110 measured Raman lines were met within 1.4%, and nine in ten within 7%; the line of largest area was the one that is measured strongest in 8 of 10 crystals (whose spectra we took from memory), and no efficiency was set against a measured one."}, "notes": ["Strongest means of largest area. Widths aren't calculated, and a narrow line may stand taller.", "Only a few kinds of bond are examined in naming a mode's motion, so it may also stretch others.", "The vibrations are calculated without spin–orbit coupling, which can shift them with such heavy atoms.", "Stability away from Γ wasn't calculated.", "The remaining notes are on the crystal's structure and ground state.", "Without spin–orbit coupling, the gap in r²SCAN+rVV10 of a compound of Pb, Bi or Po can be far wider than the real one, as it is in PbTe and Bi₂Te₃.", "With spin–orbit coupling a gap in r²SCAN+rVV10 is usually too narrow, so it needn't be nearer the real one than the gap without."], "caution": "Some of these results are doubtful; see the notes after them.", "values": {"lines_allowed_by_symmetry": 27, "strongest_line_cm-1": 129, "strongest_line_percent_of_area": 21, "strongest_line_efficiency_1e-9_per_cm_per_sr": 2500, "total_efficiency_1e-9_per_cm_per_sr": 12000, "lines": [{"frequency_cm-1": 47, "symmetry": "B2", "area_percent_of_strongest": null, "kinetic_energy_and_motion": "Bi 84%"}, {"frequency_cm-1": 48, "symmetry": "A1", "area_percent_of_strongest": null, "kinetic_energy_and_motion": "Bi 77%, Ba 19%"}, {"frequency_cm-1": 51, "symmetry": "A1", "area_percent_of_strongest": 9, "kinetic_energy_and_motion": "Ba 50%, Bi 43%"}, {"frequency_cm-1": 52, "symmetry": "A2", "area_percent_of_strongest": 32, "kinetic_energy_and_motion": "Bi 59%, Ba 38%"}, {"frequency_cm-1": 63, "symmetry": "A1", "area_percent_of_strongest": 63, "kinetic_energy_and_motion": "Bi 72%, Ba 23%"}, {"frequency_cm-1": 66, "symmetry": "B1", "area_percent_of_strongest": 13, "kinetic_energy_and_motion": "Bi 74%, Ba 19%"}, {"frequency_cm-1": 67, "symmetry": "A2", "area_percent_of_strongest": 43, "kinetic_energy_and_motion": "Bi 79%, Ba 18%"}, {"frequency_cm-1": 72, "symmetry": "B2", "area_percent_of_strongest": "<1", "kinetic_energy_and_motion": "Ba 53%, Bi 45%"}, {"frequency_cm-1": 75, "symmetry": "B1", "area_percent_of_strongest": 6, "kinetic_energy_and_motion": "Ba 58%, Bi 38%"}, {"frequency_cm-1": 78, "symmetry": "B2", "area_percent_of_strongest": 3, "kinetic_energy_and_motion": "Bi 65%, Ba 33%"}, {"frequency_cm-1": 80, "symmetry": "A1", "area_percent_of_strongest": 43, "kinetic_energy_and_motion": "Bi 87%"}, {"frequency_cm-1": 85, "symmetry": "A2", "area_percent_of_strongest": 8, "kinetic_energy_and_motion": "Bi 56%, Ba 44%"}, {"frequency_cm-1": 86, "symmetry": "B2", "area_percent_of_strongest": 23, "kinetic_energy_and_motion": "Bi 98%"}, {"frequency_cm-1": 93, "symmetry": "A1", "area_percent_of_strongest": 8, "kinetic_energy_and_motion": "Ba 72%, Bi 23%"}, {"frequency_cm-1": 94, "symmetry": "B2", "area_percent_of_strongest": 6, "kinetic_energy_and_motion": "Ba 70%, Bi 29%"}, {"frequency_cm-1": 129, "symmetry": "A1", "area_percent_of_strongest": 100, "kinetic_energy_and_motion": "Ca 72%"}, {"frequency_cm-1": 146, "symmetry": "A2", "area_percent_of_strongest": 2, "kinetic_energy_and_motion": "Ca 99%"}, {"frequency_cm-1": 148, "symmetry": "A1", "area_percent_of_strongest": 17, "kinetic_energy_and_motion": "Ca 87%"}, {"frequency_cm-1": 156, "symmetry": "B1", "area_percent_of_strongest": 5, "kinetic_energy_and_motion": "Ca 82%"}, {"frequency_cm-1": 157, "symmetry": "B2", "area_percent_of_strongest": 2, "kinetic_energy_and_motion": "Ca 73%, Mg 20%"}, {"frequency_cm-1": 162, "symmetry": "B2", "area_percent_of_strongest": 3, "kinetic_energy_and_motion": "Mg 51%, Ca 42%; stretches Mg–Bi"}, {"frequency_cm-1": 169, "symmetry": "A1", "area_percent_of_strongest": 26, "kinetic_energy_and_motion": "Mg 80%; stretches Mg–Bi"}, {"frequency_cm-1": 219, "symmetry": "B2", "area_percent_of_strongest": "<1", "kinetic_energy_and_motion": "Ca 55%, Mg 43%; stretches Mg–Bi"}, {"frequency_cm-1": 234, "symmetry": "A1", "area_percent_of_strongest": 52, "kinetic_energy_and_motion": "Mg 90%; stretches Mg–Bi"}, {"frequency_cm-1": 235, "symmetry": "B2", "area_percent_of_strongest": 12, "kinetic_energy_and_motion": "Mg 76%, Ca 20%; stretches Mg–Bi"}, {"frequency_cm-1": 241, "symmetry": "A2", "area_percent_of_strongest": 6, "kinetic_energy_and_motion": "Mg 93%; stretches Mg–Bi"}, {"frequency_cm-1": 242, "symmetry": "B1", "area_percent_of_strongest": 1, "kinetic_energy_and_motion": "Mg 89%; stretches Mg–Bi"}], "optical_modes_by_where_symmetry_allows_them": {"Raman": "5A2", "Raman and infrared": "9A1 + 4B1 + 9B2"}, "mean_electronic_permittivity": 10.74}, "structure": {"cell": {"a": 4.859, "b": 18.966, "c": 7.509}, "sites": [["Ba", "4a", 0, 0.1978, 0], ["Ca", "4a", 0, 0.0195, 0.2917], ["Mg", "4a", 0, 0.4067, 0.1185], ["Bi", "4a", 0, 0.1655, 0.5151], ["Bi", "4a", 0, 0.4406, 0.5102]], "relaxed_in": "r²SCAN+rVV10", "starting_structure": "a calculated one from the Open Quantum Materials Database"}, "ground_state": {"method": "r²SCAN+rVV10", "program": "dft", "energy_above_hull_meV_per_atom": 0, "magnetic_order": "none"}, "notes_on_the_results": {"notes": ["Those differ slightly, which adds to the error of any difference between the runs, and can by itself fail a check.", "Its lines under 50 cm⁻¹ aren't counted among the strongest, in the shares or in the efficiencies. They lie close to the laser's own line, and their areas go nearly as the inverse square of an unsure frequency. As calculated, and in percent of the strongest line above 50 cm⁻¹, those areas are 2 at 47 and 7 at 48 cm⁻¹.", "In the vibration at 129 cm⁻¹, with the largest move of an atom taken as 0.1 Å, the first-order changes of length include −0.02 to +0.06 Å for Mg–Bi (2.90 to 3.01 Å long, and changing most at 3.01) and −0.02 to +0.11 Å for Ca–Bi (3.24 to 3.31 Å long, and changing most at 3.24).", "For the three strongest lines above 50 cm⁻¹, the sites with at least 15% of the kinetic energy are: Ca (72%) in the A1 line at 129 cm⁻¹; Bi1 (58%) and Ba (23%) in the A1 line at 63 cm⁻¹; Mg (90%) in the A1 line at 234 cm⁻¹. An element's sites are numbered in the structure's order.", "With a least direct gap of only 0.75 eV in r²SCAN+rVV10, the Raman strengths are rough, and in our test a gap of 1.2 eV gave ZnO the wrong strongest line. They grow fast as a gap narrows, so any error in the gap shows in them, and a laser of 2.33 eV that is near the real gap, or above it, gives other strengths, by resonance.", "Polar modes are given at their transverse frequencies, with only the Raman area that is scattered within about 15 cm⁻¹ of those. Their longitudinal and oblique waves scatter at other frequencies, up to 249 cm⁻¹, and are left out of the lines, the total and the shares.", "Spin–orbit coupling, which this spectrum leaves out, closes the crystal's calculated gap, and if it closes the real one these values don't hold."]}, "run_times": {"this_property": ["r²SCAN+rVV10 finite-difference Γ-point phonons with their ground state (10 atoms, 144 k-points): 3.1 min on 16 vCPUs (AMD EPYC).", "r²SCAN DFPT permittivity and Born charges with their ground state (10 atoms, 144 k-points, 864-point k-mesh for the density and further k-points of its own for the field's response): 3.0 min on 16 vCPUs (AMD EPYC).", "r²SCAN DFPT Raman tensors and χ⁽²⁾ with their ground state (10 atoms, 75 k-points, 1,152-point non-uniform k-mesh for the field's response in a reduced basis): 1.8 h on 16 vCPUs (AMD EPYC).", "r²SCAN DFPT Raman tensors and χ⁽²⁾ with their ground state (10 atoms, 196 k-points, 2,816-point k-mesh for the density and further k-points of its own for the field's response): 16 min on 32 vCPUs (AMD EPYC).", "Together these used 38 vCPU-hours."]}}